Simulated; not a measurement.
{"material": "amorphous Al₀.₉Hf₀.₁O₁.₅₅ on monolayer WS₂", "family": "amorphous insulators on monolayer channels", "design": {"channel": "WS2", "host": "Al", "guest": "Hf", "share": 0.1, "nitrogen": 0}, "what": "one cell of amorphous Al₀.₉Hf₀.₁O₁.₅₅", "formula": "Al42Hf5O73", "method": "Quenched from the melt with the learned potential PET-MAD, which also gave the vibrations, and relaxed with its cell in r²SCAN (our DFT code). The gap with vibrations is from one snapshot, so its difference from the gap at rest is noisy. A gap is at Γ. It passes over one filled level for every 20 anions, and up to as many empty ones that are spread over fewer than ten atoms. Our DFT code is version 0.2.0, and VASP is version 6.6.1, in our patched build r10. PET-MAD gives forces in two ways, as the gradient of its energy and by a quicker direct prediction, which needn't agree with it. This cell was quenched with the gradient, and the glasses in the method's own check against measurements with the direct forces. The optical permittivity is from r²SCAN in VASP.", "check_against_measurements": {"summary": "This method failed its check, against 20 barriers for holes by photoemission on MoS₂ and WS₂ of one or more layers. A change of insulator was 1.31 eV off (root mean square), where 0.5 was allowed and predicting no change gives 1.28. The values were 1.0 eV off, and the worst, one each of TiO₂ and ZnO, 2.5 eV. Three changes of channel on silica were 0.95 eV off, against 0.57. Six conduction edges by internal photoemission were from 0.4 eV too low to 1.4 eV too high. These figures are from before hydrogen was tethered to the anions in the melt. The channel's gap, which the barrier for electrons subtracts, is unchecked, as are the density, the permittivity and the bonds.", "properties": {}}, "caveats": ["By our own rule, a cell is partly crystallised if its cations' strongest Bragg peak is over half a perfect crystal's. Glassy ones have 0.15 to 0.4 of it, and some lie between.", "The hybrid's gaps of these glasses can miss those of real films by about 2 eV either way. Silica's is 9.9 eV against a measured 8.9 (Afanas'ev and Stesmans, 2000)."], "quench_ps": 13.8, "partly_crystallised": false, "density_g_cm3": 3.778, "optical_permittivity_zz": 2.839, "gap_ev": {"r2scan": 4.468, "hse06": 5.548, "dielectric_dependent_pbe0": 7.306, "dielectric_dependent_pbe0_with_vibrations": 7.082}, "cations": {"Al": {"anions_around": 4.643, "median_bond_angstrom": 1.814}, "Hf": {"anions_around": 6.0, "median_bond_angstrom": 2.095}}, "largest_force_left_ev_angstrom": 0.03, "structure_from_learned_potential": {"lattice_angstrom": [[11.252, 0.0, 0.0], [0.0, 11.252, 0.0], [0.0, 0.0, 11.252]], "sites_fractional": [["O", 0.6836, 0.7513, 0.5602], ["O", 0.6959, 0.6249, 0.3364], ["O", 0.7918, 0.0239, 0.7231], ["O", 0.537, 0.7798, 0.9296], ["O", 0.7292, 0.7369, 0.088], ["O", 0.884, 0.6071, 0.2112], ["O", 0.2987, 0.7966, 0.1056], ["Al", 0.0961, 0.1277, 0.059], ["O", 0.4011, 0.5768, 0.9779], ["O", 0.6576, 0.2975, 0.9969], ["O", 0.6339, 0.5178, 0.5584], ["O", 0.6777, 0.9987, 0.3272], ["O", 0.8429, 0.4006, 0.5884], ["O", 0.4602, 0.846, 0.692], ["Al", 0.201, 0.9212, 0.52], ["O", 0.8703, 0.612, 0.6805], ["Al", 0.6645, 0.8752, 0.4506], ["Al", 0.8429, 0.6832, 0.3471], ["Hf", 0.8571, 0.2479, 0.4932], ["Hf", 0.3337, 0.9791, 0.0588], ["O", 0.2178, 0.4571, 0.8711], ["Al", 0.8347, 0.9822, 0.3444], ["Al", 0.5106, 0.2471, 0.0089], ["Al", 0.7054, 0.3512, 0.1392], ["Al", 0.875, 0.034, 0.8686], ["Hf", 0.2411, 0.2843, 0.9243], ["Al", 0.0067, 0.3507, 0.1062], ["O", 0.9762, 0.4124, 0.8121], ["O", 0.9566, 0.1936, 0.6527], ["Al", 0.1031, 0.1819, 0.5853], ["Al", 0.3135, 0.68, 0.4714], ["Al", 0.8604, 0.5232, 0.8103], ["O", 0.2408, 0.3429, 0.3436], ["O", 0.0427, 0.2761, 0.4659], ["Hf", 0.2197, 0.4176, 0.5412], ["Hf", 0.5486, 0.0932, 0.2421], ["Al", 0.9324, 0.001, 0.6295], ["O", 0.3287, 0.4819, 0.6656], ["O", 0.4508, 0.9364, 0.2041], ["O", 0.5484, 0.7921, 0.3891], ["Al", 0.7322, 0.2794, 0.8652], ["O", 0.4492, 0.6122, 0.5046], ["Al", 0.9368, 0.5212, 0.57], ["O", 0.0353, 0.2112, 0.1847], ["O", 0.3246, 0.745, 0.331], ["Al", 0.6897, 0.3904, 0.6331], ["O", 0.0667, 0.4912, 0.057], ["O", 0.4164, 0.2681, 0.8788], ["O", 0.1751, 0.01, 0.1428], ["Al", 0.4568, 0.7895, 0.262], ["Al", 0.9894, 0.2557, 0.8007], ["O", 0.0079, 0.0048, 0.7825], ["Al", 0.1565, 0.0473, 0.7986], ["Al", 0.2019, 0.775, 0.2359], ["O", 0.0871, 0.0264, 0.5564], ["O", 0.2225, 0.5576, 0.4299], ["O", 0.2457, 0.9641, 0.7047], ["O", 0.0091, 0.7916, 0.0912], ["Al", 0.9243, 0.917, 0.0782], ["O", 0.2548, 0.2325, 0.5505], ["O", 0.9793, 0.0411, 0.0028], ["Al", 0.6636, 0.0955, 0.6615], ["Al", 0.1007, 0.2671, 0.3195], ["O", 0.1686, 0.1219, 0.3497], ["O", 0.4108, 0.191, 0.3124], ["O", 0.4759, 0.1059, 0.0657], ["O", 0.7386, 0.4203, 0.7939], ["Al", 0.3053, 0.1473, 0.4243], ["Al", 0.3452, 0.5532, 0.8217], ["O", 0.9415, 0.9829, 0.2323], ["O", 0.652, 0.2242, 0.212], ["O", 0.506, 0.6687, 0.1758], ["O", 0.8573, 0.3872, 0.1325], ["O", 0.4565, 0.3517, 0.1079], ["Al", 0.3419, 0.323, 0.215], ["O", 0.9205, 0.5721, 0.4246], ["O", 0.1451, 0.8782, 0.3543], ["Al", 0.6969, 0.8033, 0.9553], ["O", 0.7996, 0.9259, 0.9682], ["Al", 0.4935, 0.2386, 0.7452], ["O", 0.1254, 0.6422, 0.2183], ["O", 0.2486, 0.2608, 0.0985], ["Al", 0.6032, 0.647, 0.4665], ["O", 0.0788, 0.4752, 0.6097], ["O", 0.6997, 0.2308, 0.5826], ["O", 0.813, 0.8313, 0.3803], ["Al", 0.4559, 0.9766, 0.5979], ["O", 0.493, 0.6032, 0.7565], ["Al", 0.0679, 0.5037, 0.9023], ["O", 0.8248, 0.3444, 0.3537], ["O", 0.1463, 0.2083, 0.7601], ["Al", 0.1908, 0.5115, 0.279], ["O", 0.3425, 0.8924, 0.909], ["Al", 0.3775, 0.7395, 0.9705], ["O", 0.8612, 0.1969, 0.8729], ["O", 0.3297, 0.488, 0.2083], ["O", 0.3419, 0.0022, 0.4858], ["O", 0.6302, 0.1834, 0.7997], ["O", 0.9119, 0.8485, 0.6133], ["O", 0.9456, 0.6076, 0.9169], ["O", 0.4757, 0.1121, 0.6653], ["Al", 0.8044, 0.7558, 0.6642], ["Al", 0.5553, 0.7456, 0.7734], ["Al", 0.4592, 0.5188, 0.1164], ["Al", 0.8986, 0.4638, 0.2892], ["O", 0.7133, 0.7588, 0.798], ["Al", 0.3088, 0.8288, 0.7447], ["O", 0.0515, 0.4182, 0.2662], ["O", 0.2175, 0.0926, 0.9403], ["Al", 0.4865, 0.5135, 0.6268], ["O", 0.0596, 0.2689, 0.9681], ["O", 0.61, 0.9821, 0.5544], ["O", 0.53, 0.3674, 0.6725], ["Al", 0.6629, 0.6347, 0.1801], ["Al", 0.0001, 0.6373, 0.1039], ["O", 0.2861, 0.6989, 0.8303], ["O", 0.2558, 0.7815, 0.5768], ["Al", 0.0957, 0.0044, 0.2782], ["O", 0.8692, 0.0637, 0.472], ["O", 0.6274, 0.4889, 0.1397]]}, "structure_after_r2scan": {"lattice_angstrom": [[11.308, -0.021, -0.379], [-0.021, 11.311, -0.121], [-0.379, -0.121, 10.988]], "sites_fractional": [["O", 0.6866, 0.7513, 0.5569], ["O", 0.6966, 0.6238, 0.3335], ["O", 0.7916, 0.0285, 0.7186], ["O", 0.5412, 0.7812, 0.9307], ["O", 0.7269, 0.7298, 0.0932], ["O", 0.8946, 0.611, 0.2085], ["O", 0.3017, 0.7938, 0.1047], ["Al", 0.1068, 0.1328, 0.0651], ["O", 0.4043, 0.5749, 0.9747], ["O", 0.662, 0.2986, 0.0024], ["O", 0.6303, 0.5158, 0.5534], ["O", 0.6791, 0.9983, 0.3135], ["O", 0.8385, 0.4037, 0.5791], ["O", 0.4619, 0.8491, 0.6909], ["Al", 0.1949, 0.9219, 0.5273], ["O", 0.8719, 0.614, 0.6879], ["Al", 0.6664, 0.8705, 0.4436], ["Al", 0.8427, 0.6835, 0.3425], ["Hf", 0.852, 0.2531, 0.4823], ["Hf", 0.3284, 0.976, 0.0601], ["O", 0.2278, 0.4496, 0.8733], ["Al", 0.8339, 0.979, 0.339], ["Al", 0.5223, 0.2406, 0.0273], ["Al", 0.7121, 0.3523, 0.1598], ["Al", 0.8788, 0.0387, 0.8693], ["Hf", 0.2639, 0.2839, 0.9445], ["Al", 0.0039, 0.3478, 0.099], ["O", 0.979, 0.4137, 0.8134], ["O", 0.9529, 0.2013, 0.648], ["Al", 0.1005, 0.185, 0.5882], ["Al", 0.3096, 0.6829, 0.47], ["Al", 0.8666, 0.5244, 0.8172], ["O", 0.2389, 0.3464, 0.3502], ["O", 0.0374, 0.2806, 0.4636], ["Hf", 0.2107, 0.4187, 0.5413], ["Hf", 0.5386, 0.0915, 0.2523], ["Al", 0.9289, 0.005, 0.6267], ["O", 0.3327, 0.481, 0.6633], ["O", 0.4405, 0.9403, 0.2166], ["O", 0.5467, 0.7876, 0.3799], ["Al", 0.738, 0.2853, 0.8729], ["O", 0.4483, 0.6175, 0.5027], ["Al", 0.9351, 0.524, 0.5749], ["O", 0.0259, 0.2121, 0.182], ["O", 0.3137, 0.7499, 0.3297], ["Al", 0.6882, 0.3892, 0.6289], ["O", 0.0791, 0.4798, 0.0617], ["O", 0.4233, 0.249, 0.8762], ["O", 0.1748, 0.0037, 0.1501], ["Al", 0.4387, 0.7873, 0.2553], ["Al", 0.9948, 0.2556, 0.8047], ["O", 0.0078, 0.0159, 0.7821], ["Al", 0.158, 0.0513, 0.7969], ["Al", 0.185, 0.7808, 0.2252], ["O", 0.0806, 0.0301, 0.5542], ["O", 0.2185, 0.5586, 0.4332], ["O", 0.239, 0.9615, 0.7045], ["O", 0.03, 0.7958, 0.1076], ["Al", 0.9387, 0.9188, 0.0792], ["O", 0.2525, 0.2352, 0.5586], ["O", 0.9883, 0.0408, 0.0041], ["Al", 0.6645, 0.1019, 0.6511], ["Al", 0.0995, 0.2683, 0.3193], ["O", 0.1671, 0.1269, 0.3547], ["O", 0.409, 0.1937, 0.3285], ["O", 0.4708, 0.0994, 0.0704], ["O", 0.7447, 0.4226, 0.7954], ["Al", 0.306, 0.1468, 0.4377], ["Al", 0.3488, 0.5513, 0.8169], ["O", 0.9408, 0.9852, 0.2332], ["O", 0.6149, 0.2352, 0.2002], ["O", 0.4955, 0.6681, 0.1697], ["O", 0.8575, 0.3942, 0.1169], ["O", 0.4209, 0.3456, 0.0818], ["Al", 0.3403, 0.317, 0.2276], ["O", 0.918, 0.5715, 0.4257], ["O", 0.1366, 0.8777, 0.3599], ["Al", 0.7007, 0.8031, 0.9602], ["O", 0.8086, 0.9217, 0.9705], ["Al", 0.4962, 0.238, 0.7413], ["O", 0.1337, 0.6359, 0.2125], ["O", 0.2395, 0.2401, 0.1206], ["Al", 0.6008, 0.6459, 0.4612], ["O", 0.0785, 0.4811, 0.6163], ["O", 0.698, 0.2327, 0.5656], ["O", 0.8122, 0.8313, 0.3765], ["Al", 0.462, 0.972, 0.5907], ["O", 0.4979, 0.603, 0.7567], ["Al", 0.0828, 0.4968, 0.9059], ["O", 0.8066, 0.35, 0.326], ["O", 0.1487, 0.2085, 0.7596], ["Al", 0.1939, 0.5076, 0.2779], ["O", 0.3462, 0.89, 0.908], ["Al", 0.3854, 0.7377, 0.9711], ["O", 0.8668, 0.2019, 0.8773], ["O", 0.3375, 0.4803, 0.2201], ["O", 0.3348, 0.9986, 0.4882], ["O", 0.6404, 0.1914, 0.7897], ["O", 0.91, 0.8511, 0.6193], ["O", 0.9616, 0.6084, 0.929], ["O", 0.484, 0.1134, 0.6498], ["Al", 0.8065, 0.7579, 0.6694], ["Al", 0.5563, 0.7457, 0.7724], ["Al", 0.4506, 0.5115, 0.1159], ["Al", 0.9025, 0.4687, 0.2832], ["O", 0.7147, 0.7594, 0.8003], ["Al", 0.3102, 0.8292, 0.7428], ["O", 0.05, 0.4186, 0.2707], ["O", 0.2224, 0.0925, 0.9454], ["Al", 0.4874, 0.5132, 0.6226], ["O", 0.0722, 0.2673, 0.9659], ["O", 0.6096, 0.9815, 0.541], ["O", 0.5306, 0.366, 0.6665], ["Al", 0.6487, 0.6332, 0.1765], ["Al", 0.0057, 0.6349, 0.1003], ["O", 0.2919, 0.6968, 0.8236], ["O", 0.2534, 0.7811, 0.5782], ["Al", 0.0958, 0.0051, 0.2842], ["O", 0.8626, 0.0678, 0.4693], ["O", 0.6137, 0.4814, 0.1466]]}, "run_times": ["r²SCAN and HSE06 on the channel in our DFT code, 2 runs (3 to 12 atoms): 22 to 28 s each on 16 vCPUs (AMD EPYC, Intel Xeon).", "melt and quench of the film with PET-MAD, 16 runs (142 atoms): 1,057 to 2,315 s each on 4 vCPUs (AMD EPYC, Intel Xeon).", "relaxation of the sheet on the film with PET-MAD and D3, 16 runs (178 atoms): 296 to 749 s each on 4 vCPUs (AMD EPYC, Intel Xeon).", "r²SCAN+rVV10 relaxation of the stack in our DFT code, 16 runs (178 atoms): 71 to 181 s each on 16 vCPUs (AMD EPYC, Intel Xeon).", "melt, quench and vibrations of the glass with PET-MAD, on its energy's gradient, 6 runs (120 atoms): 5,559 to 5,728 s each on 4 vCPUs (AMD EPYC).", "r²SCAN relaxation of the glass in our DFT code, 6 runs (120 atoms): 136 to 316 s each on 16 vCPUs (AMD EPYC, Intel Xeon).", "levels of the glass in our DFT code, once with HSE06 and twice with dielectric-dependent PBE0, 6 runs (120 atoms): 265 to 451 s each on 16 vCPUs (AMD EPYC, Intel Xeon)."]}